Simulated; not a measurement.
{"step": "RhCl(CO)2* → RhCl(CO)* + CO*", "face": "Rh(100)", "about": "Part of a network of reactions for the thermal atomic layer deposition of Rh on itself. The slab was cut from the crystal at rev-vdW-DF2's lattice (a = 3.811 Å), and is 7.6 Å thick, with its lowest 60% of atoms held. In rev-vdW-DF2 its surface energy is 14% above that of the lowest face that was tried, (111). In rev-vdW-DF2's tests of this slab with Cl, CO and an adatom, a finer k-mesh than the energies' moved an energy of adsorption by up to 0.01 eV (0.6%), a wider cell (where the site was the same) by 0.007 eV (0.4%), and more held layers by 0.02 eV (1.1%), where the percentages are of those energies' mean size.", "method": "Plane-wave PAW DFT in our DFT code. rev-vdW-DF2 made the structures and vibrations, from starts that learned potentials proposed, and r²SCAN+rVV10, optB88-vdW and RPBE are single points on those structures. optB88-vdW is close kin to rev-vdW-DF2, so their agreement shows little, and RPBE has no dispersion, so it binds large fragments too weakly. A star marks what is adsorbed. Each fragment is alone in its cell on a clean face, where a film that grows is crowded and rough. Energies are electronic, with no zero-point energy unless they say so. The slab is Rh80, with its lowest 48 atoms held, in a cell of 1.16 nm² by 25 Å, with a dipole correction. Its k-mesh is 2×2 shifted for structures and 3×3 for energies, which are extrapolated from a Gaussian smearing of 0.2 eV. Each energy had a search for lower electronic states. rev-vdW-DF2's also tested for a magnet, and the other methods have spin only where it found one. Wavenumbers are with the slab held still, so by the reduced mass the stretch of a bond to one of its atoms is too low, by up to about half where that atom is much the lighter. Reactants and products are each at their lowest found, and apart, from runs that aren't among those timed here. For a metal complex that any cycle doses, a whole silane, H2, O2, O3 and N2O, that is only among the forms in which it lands from the gas. Free molecules and solids were relaxed in rev-vdW-DF2 too, in cells and meshes of their own, and each method has one cutoff for them and the slab. Atoms count as bonded within 1.22 times the sum of their covalent radii plus 0.1 Å, and hollows of different stacking aren't told apart.", "search": "The learned potential PET-MAD began 18 scans and 40 guesses with the bonds half made, and refined the lowest, which it also tried at 24 other places. Another learned potential climbed from 32 copies of the lowest tops. DFT tried 2 of the lowest paths, and a lower one may exist. Moves between sites and conformers are taken to be faster than the step. One calculator jumped between all these structures, which is the likely cause of any warning on its trajectory's energy.", "known_errors": ["Against 15 barriers of small molecules on Ru, Rh, Ir and NiAl, derived from measurements (three are those of functionals that match molecular beams, one of them RPBE), the mean absolute error was 0.41 eV (46% of the mean size) in rev-vdW-DF2, 0.50 (55%) in r²SCAN+rVV10, 0.35 (39%) in optB88-vdW and 0.16 (18%) in RPBE. On average rev-vdW-DF2 put the 7 from the gas 0.56 eV (77%) too low, the 5 splittings on the surface 0.29 eV (31%) too low and the 3 recombinations 0.28 eV (22%) too high. In rev-vdW-DF2, 29 differences between them of over 0.2 eV (0.87 on average) were 58% off, and 86% had the right sign. So rev-vdW-DF2 missed our pass mark (0.2 eV and 25%, with differences under 50% off and 85% right in sign). RPBE met it. Trends between faces are barely tested. No measured case had a halogen, a precursor or a large ligand, or was on Mo or a silicide.", "In all 26 whole reactions that were checked against tabulated enthalpies (of metal halides, carbonyls and RuO₄), all four methods put the way from the gaseous precursor to the film too far uphill, by a mean 1.6 to 1.9 eV a molecule (47% to 57% of the mean size). Their spread doesn't show this error, and how it's shared among the steps is unknown.", "A random 162 steps were searched again on PET-MAD alone, about three times as hard and from another seed. In rev-vdW-DF2 its top was over 0.1 eV lower (about 14% of a typical barrier) in 24, and that much higher in 11. Only 10 of the lower ones were converged saddles that lead to the products, and those were at most 0.5 eV lower.", "As a test of the program alone, VASP made r²SCAN+rVV10 single points on the same structures for 1099 steps of smaller fragments without spin. Its barriers differed from our DFT code's by a mean 0.004 eV (0.6% of their mean size), and by at most 0.03."], "outcome": "The top is a saddle that was converged on DFT's forces, with a negative curvature along its mode. DFT relaxations from its two sides gave the structures before and after it. Those could stop at 0.05 eV/Å, so either may be a shelf and no true minimum.", "top_above_the_reactants_eV": {"rev-vdW-DF2": 0.05, "r²SCAN+rVV10": 0.04, "optB88-vdW": 0.04, "RPBE": 0.04, "range": "0.01 eV, of values near zero (0.01 eV without RPBE)"}, "top_above_the_free_molecule_eV": {"rev-vdW-DF2": -3.97, "r²SCAN+rVV10": -4.52, "optB88-vdW": -3.94, "RPBE": -2.4, "range": "2.12 eV, 57% of their mean size (0.58 eV without RPBE)", "signs": "agree"}, "reaction_energy_eV": {"rev-vdW-DF2": -0.35, "r²SCAN+rVV10": -0.36, "optB88-vdW": -0.35, "RPBE": -0.4, "range": "0.05 eV, 14% of their mean size (0.01 eV without RPBE)", "signs": "agree"}, "rates": {"about": "By transition-state theory, at kT/h over the highest in free energy of the top and the two sides, with no tunnelling, diffusion or count of equivalent paths. Where two fragments meet, a constant is per site, and is to be multiplied by both coverages. The adsorbate's atoms vibrate harmonically on a rigid slab, with imaginary modes and those under 50 cm⁻¹ raised to that, which understates the entropy of what is loosely bound.", "°C": [200, 300, 400], "forward": {"rev-vdW-DF2_zero_point_change_to_the_top_eV": -0.01, "rev-vdW-DF2_prefactor_over_the_top_at_300_°C_per_s": "5.0e+12", "log10_rate_constant_per_s": {"rev-vdW-DF2": [12.2, 12.3, 12.4], "r²SCAN+rVV10": [12.4, 12.5, 12.5], "optB88-vdW": [12.3, 12.4, 12.5], "RPBE": [12.4, 12.4, 12.5], "range": [0.2, 0.2, 0.1], "range_without_RPBE": [0.2, 0.2, 0.1]}}, "backward": {"rev-vdW-DF2_zero_point_change_to_the_top_eV": -0.01, "rev-vdW-DF2_prefactor_over_the_top_at_300_°C_per_s": "4.3e+12", "log10_rate_constant_per_s": {"rev-vdW-DF2": [8.4, 9.2, 9.7], "r²SCAN+rVV10": [8.4, 9.2, 9.7], "optB88-vdW": [8.5, 9.2, 9.7], "RPBE": [8.0, 8.8, 9.4], "range": [0.5, 0.4, 0.3], "range_without_RPBE": [0.1, 0.0, 0.0]}}, "from_the_gas": {"about": "Of an ideal gas that is trapped at every collision, and then either leaves or takes this step, on 15 sites a nm².", "collisions_per_site_and_s_at_10_Pa": [5800.0, 5300.0, 4900.0], "log10_chance_per_collision": {"rev-vdW-DF2": [0.0, 0.0, 0.0], "r²SCAN+rVV10": [0.0, 0.0, 0.0], "optB88-vdW": [0.0, 0.0, 0.0], "RPBE": [0.0, 0.0, 0.0], "range": [0.0, 0.0, 0.0], "range_without_RPBE": [0.0, 0.0, 0.0]}}}, "in_rev-vdW-DF2": {"apart": {"RhCl(CO)2*": "Rh to 4 Rh; C to 1 Rh (×2); Cl to 1 Rh", "RhCl(CO)*": "Rh to 4 Rh; C to 1 Rh; Cl to 1 Rh", "CO*": "C to 2 Rh"}, "along_the_path": {"before": {"eV_against_the_top_on_the_structures_mesh": -0.05, "parting_Rh1–C2_Å": 2.08, "bonded": "Rh to 4 Rh; C to 1 Rh (×2); Cl to 1 Rh"}, "top": {"eV_against_the_top_on_the_structures_mesh": 0.0, "parting_Rh1–C2_Å": 2.43, "bonded": "Rh to 4 Rh; C to 1 Rh (×2); Cl to 1 Rh"}, "after": {"eV_against_the_top_on_the_structures_mesh": -0.35, "parting_Rh1–C2_Å": 3.33, "bonded": "Rh to 4 Rh; C to 2 Rh; C to 1 Rh; Cl to 1 Rh"}}, "at_the_top": {"bonds_to_the_slab_Å": {"Rh1–Rh(s)": [2.63, 2.68, 2.71, 2.71], "C2–Rh(s)": [1.86], "C4–Rh(s)": [1.97], "Cl6–Rh(s)": [2.39]}, "own_bonds_Å": {"Rh1–C2": 2.43, "C2–O3": 1.16, "Rh1–C4": 1.98, "C4–O5": 1.18, "Rh1–Cl6": 2.38}, "bader_charge_e": -0.56, "bader_charges_e": {"Rh1": 0.3, "C2": 0.9, "O3": -1.08, "C4": 0.81, "O5": -1.07, "Cl6": -0.41}, "work_function_eV": {"clean": 5.37, "with_it": 5.68}, "d_band_centre_of_the_bonded_atoms_when_clean_eV": -1.69, "largest_move_of_a_slab_atom_Å": 0.2, "wavenumbers_cm-1": "127i 33 49 57 77 95 144 170 201 227 272 352 376 393 420 422 1805 1913", "structure_Å": "Rh1 0.00 0.00 1.92; C2 -1.72 -1.72 2.01; O3 -1.99 -1.99 3.11; C4 -1.34 1.45 2.08; O5 -1.76 2.01 3.03; Cl6 1.79 -1.49 2.38; Rh(s) -1.47 -1.48 0.18; Rh(s) -1.47 1.34 0.12; Rh(s) 1.30 -1.46 0.04; Rh(s) 1.29 1.29 0.02"}}, "doubts": ["Some of these results are doubtful; see the notes after them."], "notes_on_the_results": {"doubts": ["On PET-MAD the molecule broke as it landed in 25 of 112 tries, so it probably also has a faster way to split than this one."]}, "run_times": ["a search for a fragment's poses with the learned potential PET-MAD (86 atoms): 1,811 s on 16 vCPUs (Intel Xeon).", "a search for a step's saddles with the learned potential PET-MAD (86 atoms): 1,305 s on 16 vCPUs (Intel Xeon).", "rev-vdW-DF2 search for a saddle and its ends in our DFT code, with the learned potential PET-MAD choosing the steps, 2 runs (86 atoms): 642 to 2,694 s each on 16 vCPUs (AMD EPYC, Intel Xeon).", "rev-vdW-DF2 relaxation of a slab in our DFT code (80 atoms): 67 s on 16 vCPUs (Intel Xeon).", "rev-vdW-DF2 single point on a slab in our DFT code, with a search for lower electronic states, 3 runs (80 to 86 atoms): 36 to 634 s each on 16 vCPUs (AMD EPYC, Intel Xeon).", "r²SCAN+rVV10 single point on a slab in our DFT code, with a search for lower electronic states, 2 runs (80 to 86 atoms): 157 to 670 s each on 16 vCPUs (AMD EPYC, Intel Xeon).", "optB88-vdW single point on a slab in our DFT code, with a search for lower electronic states, 2 runs (80 to 86 atoms): 129 to 249 s each on 16 vCPUs (Intel Xeon).", "RPBE single point on a slab in our DFT code, with a search for lower electronic states, 2 runs (80 to 86 atoms): 50 to 153 s each on 16 vCPUs (AMD EPYC, Intel Xeon).", "searches for saddles and their ends with a learned potential, and not DFT (86 atoms): 35 s on one shared H100.", "rev-vdW-DF2 force constants of an adsorbate by finite differences in our DFT code (86 atoms): 2,105 s on 16 vCPUs (Intel Xeon)."]}